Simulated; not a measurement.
{"fragment": "cyclo[C(CH3)(NCH3)N(CH3)SiH2]", "formula": "SiC4H11N2", "face": "NiSi(010)", "about": "Part of a network of reactions for the thermal atomic layer deposition of NiSi on itself. The slab was cut from the crystal at rev-vdW-DF2's lattice (a = 5.156, b = 3.364, c = 5.600 Å), and is 6.7 Å thick, with its lowest 40% of atoms held and Ni and Si outermost. In rev-vdW-DF2 its surface energy is 16% above that of the lowest face that was tried, (111), at chemical potentials midway between those of the film's equilibria with its two neighbouring solids. In rev-vdW-DF2's tests of this slab with Cl, CO and an adatom, a finer k-mesh than the energies' moved an energy of adsorption by up to 0.01 eV (0.9%), a wider cell (where the site was the same) by 0.05 eV (3.9%), and more held layers by 0.03 eV (2.3%), where the percentages are of those energies' mean size. Large adsorbates in the wide cell also shift the top atoms sideways, by up to 0.5 Å, which those tests don't cover. ", "method": "Plane-wave PAW DFT. rev-vdW-DF2 made the structures and vibrations, from starts that learned potentials proposed, and r²SCAN+rVV10, optB88-vdW and RPBE are single points on those structures. optB88-vdW is close kin to rev-vdW-DF2, so their agreement shows little, and RPBE has no dispersion, so it binds large fragments too weakly. A star marks what is adsorbed. Each fragment is alone in its cell on a clean face, where a film that grows is crowded and rough. Energies are electronic, with no zero-point energy unless they say so. The slab is Ni40Si40, with its lowest 32 atoms held, in a cell of 1.16 nm² by 25 Å, with a dipole correction. Its k-mesh is 2×2 shifted for structures and 3×3 shifted for energies, which are extrapolated from a Gaussian smearing of 0.2 eV. Each energy had a search for lower electronic states. rev-vdW-DF2's also tested for a magnet, and the other methods have spin only where it found one. Free molecules and solids were relaxed in rev-vdW-DF2 too, in cells and meshes of their own, and each method has one cutoff for them and the slab. Atoms count as bonded within 1.22 times the sum of their covalent radii plus 0.1 Å, and hollows of different stacking aren't told apart. Wavenumbers are with the slab held still, so by the reduced mass the stretch of a bond to one of its atoms is too low, by up to about half where that atom is much the lighter.", "search": "The learned potential PET-MAD relaxed 112 starts, which were made by docking it at random sites. It then tried 96 changes to the lowest. Another learned potential relaxed 144 more starts. DFT relaxed 3 of the proposed structures.", "known_errors": ["Against 9 binding energies of H, O and small molecules on Ru, Rh and Ir, derived from measurements, the mean absolute error was 0.33 eV (29% of the mean size) in rev-vdW-DF2, 0.49 (43%) in r²SCAN+rVV10, 0.33 (29%) in optB88-vdW and 0.29 (25%) in RPBE. In rev-vdW-DF2, all of them were too strong. RPBE's error is mostly that of NH₃ and two alkanes, which it binds too weakly or not at all. In rev-vdW-DF2, 7 differences between them of over 0.2 eV (0.61 on average) were 25% off, and 100% had the right sign. So rev-vdW-DF2 missed our pass mark (0.2 eV and 25%, with differences under 50% off and 85% right in sign). Trends between faces are barely tested. No measured case had a halogen, a precursor or a large ligand, or was on Mo or a compound.", "A random 75 early fragments were searched again, about three times as hard and from another seed. In rev-vdW-DF2 that found a state over 0.1 eV lower (3% of a mean formation energy) in 6 of them, by at most 0.8 eV. The larger ones among them had had about 50 to 65 starts on PET-MAD, where later ones have 112."], "first_starts_that_became_something_else_on_PET-MAD": {"SiH2N(C(CH3)(NCH3))(CH3)*": 49, "SiH2(C(CH3)(NCH3))(NCH3)*": 7, "SiH2C(CH3)(NCH3)2*": 4, "cyclo[C(CH3)(NCH3)N(CH3)SiH]* + H*": 4, "others": 8}, "formation_energy_eV": {"reaction": "4 CH4(g) + 2 NH3(g) + SiH4(g) → cyclo[C(CH3)(NCH3)N(CH3)SiH2]* + 7.5 H2(g)", "rev-vdW-DF2": 2.65, "r²SCAN+rVV10": 2.96, "optB88-vdW": 2.69, "RPBE": 5.4, "range": "2.75 eV, 80% of their mean size (0.31 eV without RPBE)", "signs": "agree"}, "in_rev-vdW-DF2": {"bonded": "N to 2 Si; C to 1 Ni; Si to 2 Ni; H to 1 Ni", "bonds_to_the_slab_Å": {"N5–Si(s)": [1.93, 1.99], "C6–Ni(s)": [2.1], "Si11–Ni(s)": [2.26, 2.29], "H12–Ni(s)": [1.65]}, "own_bonds_Å": {"C1–N5": 1.48, "N5–C6": 1.56, "C6–C7": 1.51, "Si11–H12": 1.64, "Si11–H13": 1.5, "C6–N14": 1.46, "Si11–N14": 1.73, "N14–C15": 1.46}, "bader_charge_e": -0.88, "bader_charges_e": {"C1": 0.27, "N5": -1.44, "C6": 0.35, "C7": 0.01, "Si11": 2.11, "N14": -1.42, "C15": 0.34}, "work_function_eV": {"clean": 5.01, "with_it": 3.99}, "d_band_centre_of_the_bonded_atoms_when_clean_eV": -1.77, "largest_move_of_a_slab_atom_Å": 0.25, "wavenumbers_cm-1": "90 117 138 165 174 193 206 215 247 267 274 300 317 338 357 459 500 521 583 607 638 701 739 865 981 1011 1025 1070 1091 1097 1114 1159 1200 1229 1341 1363 1397 1402 1412 1420 1429 1437 1463 1481 2089 2890 2897 2904 2939 2966 2970 3004 3009 3019", "structure_Å": "C1 0.00 0.00 2.39; H2 -0.37 0.79 3.06; H3 0.57 -0.76 2.95; H4 -0.87 -0.49 1.91; N5 0.86 0.58 1.33; C6 2.19 1.22 1.85; C7 1.90 2.56 2.50; H8 2.84 3.05 2.79; H9 1.36 3.24 1.83; H10 1.28 2.45 3.41; Si11 4.28 -0.11 1.89; H12 4.29 -1.74 1.72; H13 5.53 0.13 2.67; N14 2.86 0.32 2.78; C15 2.74 0.41 4.23; H16 3.27 -0.44 4.68; H17 3.17 1.34 4.64; H18 1.69 0.36 4.56; Si(s) 1.75 -0.53 0.02; Si(s) -0.11 1.72 0.03; Ni(s) 3.41 1.06 0.15; Ni(s) 3.93 -1.54 0.13"}, "doubts": ["Some of these results are doubtful; see the notes after them."], "notes_on_the_results": {"doubts": ["In DFT 2 of its 3 starts didn't stay whole, and the lowest of those became SiH2(C(CH3)(NCH3))(NCH3)*, so this minimum may be a high and short-lived one, whose energy is no guide to how strongly the face binds it."]}, "run_times": ["a search for a fragment's poses with the learned potential PET-MAD (98 atoms): 1,138 s on 16 vCPUs (Intel Xeon).", "relaxations with a learned potential, and not DFT (98 atoms): 38 s on one shared H100.", "rev-vdW-DF2 relaxation of a slab, 4 runs (80 to 98 atoms): 40 to 262 s each on 16 vCPUs (AMD EPYC, Intel Xeon).", "rev-vdW-DF2 single point on a slab, with a search for lower electronic states, 3 runs (80 to 98 atoms): 38 to 545 s each on 16 vCPUs (Intel Xeon).", "r²SCAN+rVV10 single point on a slab, with a search for lower electronic states, 2 runs (80 to 98 atoms): 204 to 477 s each on 16 vCPUs (AMD EPYC, Intel Xeon).", "optB88-vdW single point on a slab, with a search for lower electronic states, 2 runs (80 to 98 atoms): 35 to 123 s each on 16 vCPUs (AMD EPYC, Intel Xeon).", "RPBE single point on a slab, with a search for lower electronic states, 2 runs (80 to 98 atoms): 28 to 58 s each on 16 vCPUs (AMD EPYC, Intel Xeon).", "rev-vdW-DF2 force constants of an adsorbate by finite differences in the DFT code, 3 runs (98 atoms): 747 to 924 s each on 16 vCPUs (AMD EPYC, Intel Xeon)."]}